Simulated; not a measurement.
{"material": "amorphous Hf₃₉Zr₃₆La₂₅ oxynitride with 6% N", "nominal_atomic_percent": {"Hf": 13.83, "La": 8.86, "N": 3.87, "O": 60.67, "Zr": 12.76}, "how_its_cells_were_made": "The learned potential PET-MAD-S 1.6 cooled 6 melts of about 102 atoms (starting temperature 4300 to 4500 K) at 95 to 290 K/ps, with its pressure corrected to DFT's, to 45% of their starting temperature, and then to 300 K in a few ps. VASP, in r²SCAN+rVV10 without spin, then relaxed each glass's atoms and volume at 0 K. Springs kept the hot anions from pairing. So fast a quench leaves more disorder than a real glass has, and the composition may really crystallise or unmix.", "cell": "Number 4 of 6. One cell's values scatter about the glass's.", "atoms_in_the_cell": {"Hf": 14, "La": 10, "N": 4, "O": 63, "Zr": 13}, "structure": {"method": "A learned potential's quench, last relaxed in r²SCAN+rVV10 by our DFT code.", "cubic_cell_side_angstrom": 11.319, "positions_angstrom": {"Hf": [[1.42, 3.56, 8.91], [3.61, 6.58, 4.91], [5.91, 0.97, 3.49], [2.12, 0.55, 2.68], [6.62, 9.64, 5.63], [4.0, 0.33, 6.11], [11.26, 2.9, 2.89], [3.83, 9.42, 3.23], [10.33, 5.7, 7.69], [7.18, 6.62, 5.6], [1.34, 4.28, 5.82], [3.88, 6.99, 1.15], [7.56, 3.95, 8.0], [4.25, 5.6, 7.9]], "La": [[10.55, 6.58, 4.16], [1.79, 0.29, 8.72], [8.05, 3.94, 3.23], [10.06, 1.65, 7.14], [1.54, 8.61, 6.36], [7.11, 8.09, 2.28], [0.51, 6.03, 0.46], [7.87, 1.82, 0.11], [4.3, 8.94, 8.57], [3.79, 3.57, 1.95]], "N": [[2.05, 9.9, 2.1], [4.38, 0.57, 2.08], [9.37, 10.04, 2.0], [4.9, 8.94, 1.47]], "O": [[11.27, 7.54, 2.19], [9.72, 2.41, 4.02], [8.95, 8.83, 9.13], [8.39, 8.39, 5.3], [5.69, 6.14, 1.2], [10.67, 7.7, 7.03], [0.1, 0.43, 2.96], [2.64, 5.38, 1.27], [3.28, 4.37, 9.09], [7.77, 4.09, 0.92], [1.6, 6.28, 5.03], [10.16, 2.1, 1.13], [0.56, 3.98, 10.67], [3.42, 7.38, 2.99], [6.38, 9.51, 9.52], [3.26, 7.18, 7.21], [5.7, 0.88, 9.99], [5.22, 1.76, 5.33], [6.85, 3.26, 9.76], [2.68, 0.24, 4.5], [5.26, 6.71, 9.3], [8.3, 6.16, 7.26], [1.05, 0.08, 11.12], [9.58, 3.86, 8.1], [11.31, 1.83, 9.25], [2.87, 10.33, 7.13], [5.3, 5.97, 6.05], [5.96, 8.03, 4.43], [11.14, 9.0, 4.56], [5.8, 3.05, 3.36], [7.09, 10.74, 0.73], [10.99, 9.08, 11.1], [7.19, 4.33, 5.62], [7.45, 10.93, 4.18], [7.86, 7.97, 0.05], [3.32, 4.52, 6.2], [8.08, 10.48, 6.97], [2.59, 2.14, 10.02], [10.67, 4.9, 5.77], [1.58, 9.09, 9.12], [3.31, 8.63, 5.01], [7.66, 5.63, 9.54], [3.54, 10.34, 10.43], [6.5, 8.1, 7.15], [7.66, 1.52, 2.49], [9.92, 0.07, 5.26], [10.8, 6.59, 9.51], [0.99, 5.17, 7.78], [5.06, 10.57, 4.54], [1.07, 2.63, 7.05], [5.46, 3.87, 7.7], [7.75, 1.88, 7.7], [10.65, 4.72, 2.52], [2.42, 7.59, 11.23], [1.63, 2.31, 1.64], [3.8, 1.5, 7.76], [4.29, 4.97, 3.85], [8.61, 0.1, 9.93], [4.9, 3.62, 11.24], [5.53, 10.66, 7.12], [11.03, 10.33, 7.64], [8.08, 6.26, 3.75], [1.45, 3.2, 4.15]], "Zr": [[8.78, 9.73, 11.24], [10.94, 8.55, 9.09], [1.84, 9.52, 11.26], [0.43, 1.96, 11.24], [7.34, 7.59, 8.99], [5.13, 10.74, 0.42], [11.26, 9.49, 2.58], [9.2, 0.41, 3.36], [7.07, 11.3, 8.57], [6.5, 4.95, 11.06], [4.59, 2.6, 9.36], [5.21, 3.84, 5.32], [9.76, 9.63, 6.17]]}}, "density": {"method": "The volume that VASP's r²SCAN+rVV10 gave after the learned potential's quench.", "known_error": "It was 4% from the measured density (root mean square) in 45 oxide glasses and dense films.", "g_per_cm3": 7.03}, "thermal_conductivity": {"method": "Calculated by the harmonic theory of Allen and Feldman, in r²SCAN+rVV10 without spin, by our plane-wave PAW DFT code. That relaxed the cell's atoms again at its volume, to 0.003 eV/Å, and found its force constants by perturbation theory, at 500 eV and Γ. They were interpolated to 4×4×4 wavevectors, with the long-ranged forces of the Born charges. A mode's diffusivity sums its couplings to the others by the heat flux, and we gave that sum's delta function a Gaussian's standard deviation of 0.97 meV, which is four spacings of the lower half of the modes. The modes have Bose–Einstein statistics, and the structure is frozen at every temperature. Anharmonicity, the long free paths of sound waves, any electrons' heat and a film's interfaces are left out.", "known_error": "It usually reads low, and it failed its check on films. For about 55 bulk oxide glasses at room temperature, it gave a median 0.8 of the measured value, and 0.65 to 1.1 for eight in ten. About a quarter of those were measured as diffusivities, which we multiplied by our own heat capacities. For 19 oxide and nitride films the median was 0.8 too, but that range was 0.5 to 1.6, and it predicted the changes between one laboratory's films no better than assuming none. In–Zn and In–Ga–Zn oxides read 0.45 to 0.75, and no oxide of Hf or Zr could be checked. Other temperatures are nearly unchecked, and the cold values can be much lower still, as Si₃N₄'s was at 100 K.", "at_300_k_w_per_m_k": 0.798, "along_x_y_and_z_at_300_k_w_per_m_k": [0.74, 0.857, 0.797], "by_temperature_w_per_m_k": {"100 K": 0.406, "150 K": 0.556, "200 K": 0.666, "250 K": 0.744, "300 K": 0.798, "400 K": 0.864, "500 K": 0.901, "600 K": 0.922}}, "dielectric_response": {"method": "Perturbation theory in r²SCAN+rVV10 by our DFT code, on a shifted 2×2×2 mesh, with the ions' part from the harmonic modes at Γ. One soft mode can dominate that part in a cell.", "known_error": "These weren't themselves checked against measurements. In 356 oxide cells both constants were a median 2% above those of a method in VASP, whose static constant erred by about 25% against measured oxides. That one was 1.6 to 1.8 times too high for five of nine films with much La or Zr, and only 0.4 to 0.6 of the four highest measured constants, those of Nb₂O₅, SrTa₂O₆, LaLuO₃ and a bismuth borate.", "electronic_dielectric_constant": 4.52, "static_dielectric_constant": 23.8, "mean_born_charges_e": {"Hf": 4.8, "La": 4.28, "N": -3.09, "O": -2.59, "Zr": 5.04}}, "notes_on_the_results": {"remarks": ["1 of the 6 melts showed Bragg peaks at first, and ended amorphous only when cooled again, faster."]}, "run_times": ["r²SCAN+rVV10 relaxation, perturbation theory with a field and Allen–Feldman sums in our DFT code (104 atoms): 832 s on 16 vCPUs (AMD EPYC)."]}